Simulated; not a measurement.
{"formula": "C14H12ClNO3S", "space_group": "P-1", "property": "band gap", "method": {"name": "HSE06, without phonons or spin–orbit coupling, but for the values that name the coupling", "program": "dft", "known_error": "In our tests on crystals of molecules or rare-gas atoms, HSE06's gap was 2 to 4.6 eV narrower than our G₀W₀'s and 3.8 narrower than one measured band gap, though 0.3 above one edge of absorption."}, "notes": ["Coordinates of k are in the reciprocal axes of the conventional cell."], "values": {"band_gap_eV": 4.51, "gap_type": "direct", "valence_top_at": "zone-boundary point k = (0.5, 0, 0)", "conduction_bottom_at": "zone-boundary point k = (0.5, 0, 0)", "least_direct_gap_eV": 4.51, "band_gap_with_spin_orbit_eV": 4.51}, "structure": {"cell": {"a": 6.366, "b": 10.245, "c": 10.66, "alpha": 80.34, "beta": 72.52, "gamma": 83.87}, "sites": [["C", "2i", 0.0075, 0.1699, 0.0239], ["C", "2i", -0.0167, 0.5103, 0.7368], ["C", "2i", 0, 0.3898, 0.8344], ["C", "2i", 0.1548, 0.7054, 0.1389], ["C", "2i", 0.1508, 0.8159, 0.0443], ["C", "2i", 0.1579, 0.2664, 0.9989], ["C", "2i", 0.1575, 0.3783, 0.9041], ["C", "2i", 0.1724, 0.8963, 0.599], ["C", "2i", 0.2432, 0.9916, 0.6532], ["C", "2i", 0.2954, 0.7764, 0.5836], ["C", "2i", 0.3142, 0.4842, 0.8847], ["C", "2i", 0.4333, 0.9621, 0.6937], ["C", "2i", 0.4454, 0.1585, 0.3198], ["C", "2i", 0.4867, 0.7482, 0.6231], ["H", "2i", -0.0122, 0.9163, 0.9024], ["H", "2i", 0.0232, 0.9143, 0.5685], ["H", "2i", 0.1518, 0.0866, 0.6645], ["H", "2i", 0.2767, 0.6919, 0.1931], ["H", "2i", 0.2706, 0.8902, 0.0232], ["H", "2i", 0.2766, 0.2572, 0.0551], ["H", "2i", 0.2356, 0.5836, 0.8715], ["H", "2i", 0.2982, 0.4578, 0.6191], ["H", "2i", 0.2993, 0.1808, 0.2865], ["H", "2i", 0.3732, 0.4751, 0.9718], ["H", "2i", 0.4167, 0.3449, 0.3889], ["H", "2i", 0.458, 0.4767, 0.7987], ["O", "2i", 0.0167, 0.7056, 0.4752], ["O", "2i", 0.1765, 0.4112, 0.2483], ["O", "2i", 0.4036, 0.6117, 0.4097], ["N", "2i", 0.1664, 0.5252, 0.6263], ["S", "2i", 0.214, 0.6571, 0.5098], ["Cl", "2i", 0.523, 0.0777, 0.7643]], "relaxed_in": "r²SCAN+rVV10", "starting_structure": "a measured one from the Crystallography Open Database"}, "ground_state": {"method": "r²SCAN+rVV10", "program": "dft", "energy_above_hull_meV_per_atom": 258, "band_gap_eV": 3.73, "magnetic_order": "none"}, "notes_on_the_results": {"notes": ["The valence bands are as high at Γ, to within 0.01 eV.", "Spin–orbit coupling doesn't change the gap in r²SCAN on this structure, and so is taken not to change HSE06's.", "The remaining notes are on the crystal's structure and ground state.", "Its volume ends 7% smaller than in the measured structure from which it began. The calculation leaves out thermal and zero-point expansion."]}, "run_times": {"this_property": ["HSE06 single point with band energies (64 atoms, 12 k-points, bands at 6 k-points): 19 s on 32 vCPUs (AMD EPYC).", "r²SCAN single point, 2 runs (64 atoms): 7 s (16 k-points) and 36 s (72 k-points) on 16 vCPUs.", "r²SCAN single point with band energies, 2 runs (64 atoms, 16 k-points): 24 s (bands at 39 k-points) and 58 s (bands at 79 k-points) on 16 vCPUs (Intel Xeon).", "r²SCAN+SOC single point with band energies (64 atoms, 16 k-points, with a search for the band edges over many further k-points): 32 s on 16 vCPUs (Intel Xeon).", "Together these used 52 vCPU-minutes.", "Of these, the runs added for a study of the band edges with spin–orbit coupling (methods run: r²SCAN, r²SCAN+SOC) used 42 vCPU-minutes.", "A calculation may also rest on runs that weren't added for it."]}}